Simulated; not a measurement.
{"formula": "CaFeCoGe2", "space_group": "I-4m2", "property": "altermagnetism and spin splitting", "method": {"name": "r²SCAN", "program": "dft", "known_error": "Its classing of a given order agreed with a second analysis for all 137 antiferromagnets in our tests, so it is as sure as the calculated order and structure."}, "notes": ["In the calculated order, spins are opposed in all of the Co–Fe pairs at 2.83 Å and in none of the Co–Co pairs at 4.00 Å. The real crystal's pattern can be another.", "The remaining notes are on the crystal's structure and ground state.", "r²SCAN puts the magnetic metals Cr, Fe and Co too low in energy beside many of their compounds, so one that has been made can seem unstable, most of all where that element is among its competing phases.", "r²SCAN can give a metal moments that are too large, or that the real one lacks, and can choose the wrong order."], "caution": "The crystal's structure or ground state is in some doubt; see the notes after the results.", "structure": {"cell": {"a": 3.997, "c": 10.498}, "sites": [["Ca", "2a", 0, 0, 0], ["Fe", "2c", 0, 0.5, 0.25], ["Co", "2d", 0, 0.5, 0.75], ["Ge", "4e", 0, 0, 0.3735]], "relaxed_in": "r²SCAN", "starting_structure": "a calculated one from the Alexandria database"}, "values": {"is_altermagnet": false, "largest_spin_moment_within_a_sphere_μB": 2.52}, "ground_state": {"method": "r²SCAN", "program": "dft", "energy_above_hull_meV_per_atom": 100, "magnetic_order": "antiferromagnetic"}, "notes_on_the_results": {"notes": ["It isn't an altermagnet, since a translation takes one spin's atoms to the other's, which makes the two spins' bands the same at every k-point. None of the orders that were searched is one.", "The remaining notes are on the crystal's structure and ground state.", "Against the structure on which the magnetic orders were first compared, the lowest one's relaxation strains the crystal by up to 2.7% and shifts atoms by up to 0.05 Å."]}}